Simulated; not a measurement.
{"formula": "CsK2LaCl6", "space_group": "R3", "property": "relaxed structure and formation energy", "method": {"name": "r²SCAN+rVV10", "program": "dft"}, "notes": ["A learned potential took the relaxation's first steps, and DFT finished it. No distortion of lower symmetry was looked for, except any that an order of spins or orbitals brings, so the crystal may be unstable against one.", "The hull is built from a list of measured and predicted phases of these elements, in the same method. Most of those were relaxed by a learned potential and then loosely by DFT, which in a few left the potential's cell as it was.", "A label such as K1 counts that element's sites, in the structure's order.", "The formation energy is relative to bcc Cs, bcc K, double hcp La and Cl₂ molecules.", "Our list of phases has no other structure of this formula, so none was compared.", "The gap of a halide in r²SCAN+rVV10 is typically 25 to 35% too narrow, by our tests."], "values": {"formation_energy_eV_per_atom": -2.491, "energy_above_hull_meV_per_atom": 72, "cohesive_energy_eV_per_atom": 3.96, "band_gap_eV": 5.27, "gap_is_direct": true, "least_direct_gap_eV": 5.27, "density_g_per_cm3": 2.58, "volume_Å3_per_atom": 36.16, "magnetic_order": "none", "dimensions_of_bonding": 3, "is_polar": true, "nearest_neighbours_Å": {"La–Cl": 2.8, "K–Cl": 3.03, "Cs–Cl": 3.35}, "neighbours": {"Cs": "6 Cl (3 at 3.35 and 3 at 3.55 Å) [CsCl₆ octahedron, angles 78 to 110°]", "K1": "6 Cl (3 at 3.03 and 3 at 3.15 Å) [KCl₆ octahedron, angles 74 to 100°]", "K2": "6 Cl (3 at 3.10 and 3 at 3.16 Å) [KCl₆ octahedron, angles 71 to 106°]", "La": "6 Cl at 2.80 Å [LaCl₆ octahedron, angles 82 to 98°]", "Cl1": "1 La at 2.80 Å, 2 K at 3.10 and 3.15 Å and 1 Cs at 3.55 Å", "Cl2": "1 La at 2.80 Å, 2 K at 3.03 and 3.16 Å and 1 Cs at 3.35 Å"}, "lowest_mixture_of_other_formulas": [{"formula": "Cs2LaCl5", "space_group": "Pnma", "share_of_atoms": 0.4, "formation_energy_eV_per_atom": -2.646, "structure_is_from": "the Materials Project"}, {"formula": "K2LaCl5", "space_group": "Pnma", "share_of_atoms": 0.4, "formation_energy_eV_per_atom": -2.618, "structure_is_from": "the Materials Project"}, {"formula": "KCl", "space_group": "Fm-3m", "share_of_atoms": 0.2, "formation_energy_eV_per_atom": -2.288, "structure_is_from": "the Materials Project"}], "energy_above_that_mixture_meV_per_atom": 72}, "structure": {"cell": {"a": 7.858, "c": 20.284}, "sites": [["Cs", "3a", 0, 0, 0], ["K", "3a", 0, 0, 0.2099], ["K", "3a", 0, 0, 0.7277], ["La", "3a", 0, 0, 0.5217], ["Cl", "9b", 0.0358, 0.3447, 0.1205], ["Cl", "9b", 0.0896, 0.712, 0.2789]], "relaxed_in": "r²SCAN+rVV10", "before_relaxation": {"source": "a calculated one from the Alexandria database", "space_group": "R3", "cell": {"a": 7.972, "c": 21.15}, "sites": [["Cs", "3a", 0, 0, 0], ["K", "3a", 0, 0, 0.206], ["K", "3a", 0, 0, 0.7194], ["La", "3a", 0, 0, 0.5158], ["Cl", "9b", 0.0395, 0.3506, 0.1164], ["Cl", "9b", 0.0813, 0.6958, 0.2692]]}}, "notes_on_the_results": {"notes": ["No moments survive from a start with parallel spins.", "The band gap is direct, at a point near k = (0.42, −0.42, 0.44). The conduction bands are as low at the zone-boundary point k = (0.5, 0, 0.5), to within 0.01 eV. Here k is in the reciprocal axes of the conventional cell."], "on_the_method": {"known_error": "On compounds with a large volume per atom in our tests, it missed measured formation enthalpies by 0.06 eV per atom and volumes by 1.7% on average. Its competing phases and elements may have used any of our builds. Put on one zero, their energies agreed within 0.13 meV per atom in nine of ten, but about one magnetic run in fifty ended in another state."}}, "run_times": {"relaxation_and_ground_state": ["The learned potential PET-MAD, first guess at the structure, which DFT may not use (10 atoms): 20 s on 4 vCPUs (Intel Xeon).", "r²SCAN+rVV10 single point (10 atoms, 3×3×3 k-mesh, spin-polarised): 19 s on 4 vCPUs (Intel Xeon).", "r²SCAN+rVV10 relaxation (10 atoms, 3×3×3 k-mesh, 6 steps): 34 s on 4 vCPUs (Intel Xeon).", "r²SCAN+rVV10 relaxation (10 atoms, 5×5×5 k-mesh, 2 steps): 11 s on 16 vCPUs (Intel Xeon).", "r²SCAN+rVV10 single point with band energies, 3 runs (10 atoms, 3×3×3 k-mesh): from 10 s (bands at 54 k-points) to 13 s (bands at 42 k-points) on 16 vCPUs (Intel Xeon), summing to 34 s.", "Together these used 17 vCPU-minutes."]}}